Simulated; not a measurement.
{"material": "amorphous SiO₂/largely crystalline HfO₂ with an oxide layer of 75% Ce and 25% Sr", "family": "dipole layers between amorphous silica and largely crystalline hafnia", "design": {"dopant": "Sr", "codopant": "Ce", "share": 75}, "added_cations_1e14_per_cm2": {"Ce": 5.44, "Sr": 1.81}, "method": "Learned potentials made this structure. NEP89 quenched the two films, and PET-MAD relaxed them, and then, with every mass set to 25 u, melted the middle of the stack at 5000 K, held it at 3200 K for 4.5 ps, cooled it to 1400 K in 9 ps and then to 100 K, and relaxed it. r²SCAN at 500 eV (PAW, Γ point, dipole correction) then relaxed it for up to 12 steps, towards 0.12 eV/Å. Atoms tagged 0 stayed where the potentials put them, and those tagged 2 moved as one body. The undoped stacks' and crystalline oxides' values were calculated beforehand in the DFT code, with the same PAW files. A threshold shift is the vacuum step of a blank, which is the same stack with a layer of HfO₂, less this stack's.", "check_against_measurements": "This method missed its check: for six elements, differences between mean shifts were 0.32 V off, where 0.25 was allowed and predicting no change gives 0.44. That supports a large change's direction, and not its size. The other quantities are unchecked. No measured shift was compared for Ce. Measured with Sr alone, in other stacks: the most negative of five caps of unknown dose (Kirsch et al., Applied Physics Letters, 2008), whose shifts were 0.25 to 0.6 V in size (Sivasubramani et al., VLSI Symposium 2007).", "limits": "There is no silicon channel, gate metal or fixed charge, and the layer was put at the interface by hand. The potentials have no explicit long-range electrostatics. PET-MAD's energies favour large dipoles more than r²SCAN's do, so it probably exaggerates differences between layers. The slab's free faces can set its gap. The melt's height is fixed by an assumed volume for each oxide, which the added thickness mostly repeats.", "note": "This is one small glass. Its step scatters from glass to glass by 0.6 to 1.2 V, depending on the layer, so only the mean of many is a prediction. A state's shares are as the DFT code divides it among the atoms, and another division would give other shares.", "zero_of_the_shifts": "The blank only adds HfO₂ to HfO₂, which should shift nothing, yet its vacuum step lies 0.26 ± 0.05 V from that of the stack with no layer, for an unknown cause. So the zero of these shifts is unsure by about that much, and those from the blank were mostly more negative than the measured ones.", "threshold_shift_of_all_cells_V": {"mean": -0.599, "standard_error": 0.063, "cells": 122, "mean_from_the_stack_with_no_layer": -0.347}, "r2SCAN": {"vacuum_step_hafnia_less_silica_eV": -1.702, "slab_gap_eV": 1.709, "highest_filled_state_shares": {"Si": 0.01, "O": 0.8, "Hf": 0.0, "Ce": 0.17, "Sr": 0.01}, "lowest_empty_state_shares": {"Si": 0.0, "O": 0.04, "Hf": 0.0, "Ce": 0.96, "Sr": 0.0}, "threshold_shift_V": 0.229, "largest_force_left_eV_per_angstrom": 0.103, "dopants": {"Ce": {"effective_coordination_number": 4.8, "oxygen_bond_angstrom": 2.2, "share_of_its_oxygens_on_Si": 0.33, "share_of_its_oxygens_on_Hf": 0.54}, "Sr": {"effective_coordination_number": 5.41, "oxygen_bond_angstrom": 2.551, "share_of_its_oxygens_on_Si": 0.5, "share_of_its_oxygens_on_Hf": 0.3}}, "Si_O_Si_bridges": 43, "oxygens_on_one_Si": 10, "O_O_bonds": 0}, "structure_from_the_learned_potentials": {"cell_angstrom": [10.5, 10.5, 29.0], "elements": "Si Si O O O O O Si O O Si O O O Si O O O Si O O Si Si O O O O Si O O O O Si O Si O Si O Si O O O O O Si O Si Si Si O O Si Si O O O O O O Si O O O O O Si O Si Si O Si O O O O Hf O Hf Hf Hf O O O O O O Hf Hf Hf O O O Hf Hf Hf O O O O O Hf O O O O Hf Hf O O Hf O Hf O O O Hf Hf O O O Hf Hf O O Hf O Hf Hf O Hf O Hf O O O O O O O O O O O O O O Ce Ce O O O O O O Ce O O O O O Ce Ce Ce Sr O Sr", "tags": "0001110101000000110010010001101100011110110111111000000001011011000101102221221221121121121221121121222211112222121212121211112221221111111122221111111111111111111111", "positions_angstrom": [[7.484, 8.54, 6.0], [7.099, 0.85, 5.989], [1.597, 6.34, 5.658], [5.876, 0.493, 11.961], [5.524, 4.302, 11.952], [8.273, 0.007, 11.283], [4.735, 9.194, 8.667], [2.874, 8.168, 11.556], [6.748, 2.186, 5.122], [0.198, 0.693, 10.816], [2.865, 2.581, 6.125], [6.34, 3.605, 7.233], [8.898, 7.745, 6.047], [1.711, 3.65, 5.688], [1.023, 4.974, 6.299], [5.766, 0.5, 6.888], [2.734, 4.377, 12.222], [8.068, 4.714, 11.711], [5.43, 6.338, 5.764], [4.28, 2.982, 5.485], [7.073, 2.467, 10.815], [6.027, 9.98, 8.139], [9.657, 0.68, 7.819], [10.183, 3.266, 11.276], [5.428, 6.012, 7.379], [2.886, 7.628, 7.615], [1.308, 4.886, 7.901], [2.842, 5.273, 10.878], [1.54, 6.026, 10.196], [9.919, 5.189, 6.108], [6.65, 0.324, 9.339], [10.167, 6.038, 12.214], [6.574, 5.019, 8.016], [10.076, 2.051, 8.613], [5.82, 3.424, 5.692], [1.746, 2.639, 9.937], [6.944, 0.839, 10.819], [7.073, 2.244, 16.47], [10.388, 7.693, 12.392], [6.456, 7.503, 5.334], [4.226, 2.023, 10.181], [9.72, 5.157, 9.701], [7.07, 8.876, 7.548], [1.506, 7.887, 12.375], [6.796, 4.075, 10.991], [6.514, 4.784, 9.58], [9.605, 4.818, 11.284], [6.822, 1.508, 15.004], [9.629, 9.996, 10.514], [3.097, 2.569, 7.724], [2.08, 8.963, 5.528], [1.762, 10.338, 6.359], [2.645, 7.499, 6.01], [8.332, 1.097, 7.009], [2.472, 10.2, 7.803], [7.482, 9.965, 5.188], [10.321, 6.966, 8.058], [2.611, 8.777, 10.062], [4.007, 6.961, 5.321], [0.514, 5.805, 8.981], [3.819, 8.907, 12.611], [2.395, 1.121, 5.604], [9.43, 10.0, 8.904], [3.538, 4.475, 9.642], [0.201, 0.15, 6.688], [9.241, 6.435, 6.937], [7.943, 5.784, 7.628], [0.245, 2.191, 10.153], [3.154, 8.936, 8.536], [9.924, 8.495, 11.001], [3.204, 2.903, 9.303], [5.884, 4.93, 5.036], [5.588, 4.136, 21.948], [5.59, 7.636, 21.941], [8.116, 0.642, 22.142], [0.115, 7.694, 19.793], [8.113, 7.64, 22.139], [4.332, 0.636, 23.525], [5.432, 0.569, 19.906], [9.581, 4.138, 23.537], [2.862, 7.633, 22.132], [9.277, 7.717, 18.182], [4.244, 2.208, 19.565], [0.341, 0.649, 21.943], [3.367, 2.539, 16.424], [1.474, 5.895, 20.316], [4.333, 4.134, 23.53], [7.974, 2.287, 18.47], [2.724, 9.27, 18.005], [5.621, 2.388, 23.905], [6.004, 2.772, 14.285], [0.337, 4.136, 21.954], [9.582, 7.639, 23.526], [5.737, 8.011, 16.644], [0.046, 4.065, 19.786], [3.182, 2.382, 23.959], [1.472, 9.364, 20.21], [1.482, 4.236, 18.275], [0.373, 9.391, 23.888], [9.508, 5.858, 19.958], [1.75, 9.387, 22.421], [0.339, 7.635, 21.943], [2.866, 0.639, 22.134], [3.183, 9.384, 23.946], [7.439, 9.034, 16.495], [0.227, 0.598, 19.746], [5.366, 4.152, 19.862], [1.542, 7.564, 18.28], [8.432, 5.894, 23.958], [9.585, 0.64, 23.528], [5.592, 0.646, 21.946], [1.746, 2.386, 22.433], [4.866, 7.959, 14.864], [5.621, 9.387, 23.892], [6.619, 3.971, 18.295], [6.998, 5.888, 22.43], [2.687, 2.559, 18.328], [8.113, 4.139, 22.151], [6.664, 5.807, 20.248], [3.183, 5.889, 23.956], [5.241, 7.668, 19.906], [7.0, 9.391, 22.429], [1.49, 2.44, 20.218], [0.661, 2.26, 15.183], [8.031, 9.415, 18.502], [6.732, 2.419, 20.29], [4.33, 7.633, 23.52], [1.745, 5.883, 22.433], [8.434, 9.39, 23.957], [2.74, 5.908, 18.745], [0.372, 5.891, 23.904], [6.997, 2.39, 22.435], [4.184, 9.481, 19.651], [6.751, 0.574, 18.454], [6.713, 9.37, 20.349], [1.812, 0.668, 18.304], [4.138, 5.914, 20.213], [6.659, 7.739, 18.519], [9.471, 9.445, 20.012], [9.466, 2.281, 19.951], [8.434, 2.389, 23.964], [5.621, 5.888, 23.897], [0.373, 2.386, 23.907], [2.862, 4.135, 22.148], [6.571, 7.003, 12.823], [4.425, 9.64, 16.941], [4.929, 6.296, 13.325], [5.369, 3.958, 16.245], [3.948, 4.81, 14.889], [3.124, 1.516, 13.635], [9.2, 3.992, 18.14], [3.641, 6.68, 11.303], [6.366, 5.986, 16.416], [5.659, 0.327, 14.825], [4.622, 2.264, 12.316], [4.093, 7.369, 18.07], [9.687, 8.417, 13.623], [9.332, 0.571, 18.013], [4.04, 4.359, 18.214], [8.168, 0.875, 14.441], [2.125, 3.264, 14.585], [3.688, 9.945, 14.777], [8.043, 5.871, 18.298], [10.097, 10.424, 15.529], [2.012, 9.529, 16.066], [7.33, 9.26, 13.488]]}, "structure_after_r2SCAN": {"cell_angstrom": [10.5, 10.5, 29.0], "elements": "Si Si O O O O O Si O O Si O O O Si O O O Si O O Si Si O O O O Si O O O O Si O Si O Si O Si O O O O O Si O Si Si Si O O Si Si O O O O O O Si O O O O O Si O Si Si O Si O O O O Hf O Hf Hf Hf O O O O O O Hf Hf Hf O O O Hf Hf Hf O O O O O Hf O O O O Hf Hf O O Hf O Hf O O O Hf Hf O O O Hf Hf O O Hf O Hf Hf O Hf O Hf O O O O O O O O O O O O O O Ce Ce O O O O O O Ce O O O O O Ce Ce Ce Sr O Sr", "tags": "0001110101000000110010010001101100011110110111111000000001011011000101102221221221121121121221121121222211112222121212121211112221221111111122221111111111111111111111", "positions_angstrom": [[7.484, 8.54, 6.0], [7.099, 0.85, 5.989], [1.597, 6.34, 5.658], [5.95, 0.352, 11.865], [5.481, 3.943, 11.89], [8.348, -0.121, 11.258], [4.735, 9.194, 8.667], [2.858, 8.196, 11.523], [6.748, 2.186, 5.122], [0.254, 0.653, 10.793], [2.865, 2.581, 6.125], [6.34, 3.605, 7.233], [8.898, 7.745, 6.047], [1.711, 3.65, 5.688], [1.023, 4.974, 6.299], [5.766, 0.5, 6.888], [2.725, 4.477, 12.149], [8.04, 4.632, 11.675], [5.43, 6.338, 5.764], [4.28, 2.982, 5.485], [7.251, 2.365, 10.724], [6.027, 9.98, 8.139], [9.657, 0.68, 7.819], [10.195, 3.209, 11.291], [5.428, 6.012, 7.379], [2.886, 7.628, 7.615], [1.308, 4.886, 7.901], [2.844, 5.348, 10.803], [1.545, 6.099, 10.152], [9.919, 5.189, 6.108], [6.714, 0.278, 9.317], [10.182, 5.964, 12.153], [6.574, 5.019, 8.016], [10.076, 2.051, 8.613], [5.82, 3.424, 5.692], [1.768, 2.64, 9.962], [7.062, 0.762, 10.789], [6.65, 1.704, 16.295], [10.403, 7.61, 12.329], [6.456, 7.503, 5.334], [4.246, 1.987, 10.078], [9.744, 5.086, 9.675], [7.07, 8.876, 7.548], [1.531, 7.86, 12.433], [6.788, 3.918, 10.954], [6.501, 4.725, 9.58], [9.578, 4.748, 11.249], [6.475, 1.046, 14.804], [9.708, 9.931, 10.477], [3.097, 2.569, 7.724], [2.08, 8.963, 5.528], [1.762, 10.338, 6.359], [2.645, 7.499, 6.01], [8.332, 1.097, 7.009], [2.472, 10.2, 7.803], [7.482, 9.965, 5.188], [10.321, 6.966, 8.058], [2.546, 8.756, 10.026], [4.007, 6.961, 5.321], [0.507, 5.804, 8.965], [3.698, 9.217, 12.414], [2.395, 1.121, 5.604], [9.469, 9.975, 8.879], [3.541, 4.498, 9.602], [0.201, 0.15, 6.688], [9.241, 6.435, 6.937], [7.943, 5.784, 7.628], [0.267, 2.158, 10.138], [3.154, 8.936, 8.536], [10.053, 8.426, 10.921], [3.206, 2.925, 9.282], [5.884, 4.93, 5.036], [5.016, 3.501, 21.67], [5.018, 7.002, 21.664], [7.544, 0.008, 21.865], [-0.446, 7.077, 19.512], [7.541, 7.006, 21.862], [3.76, 0.001, 23.248], [4.878, -0.072, 19.628], [9.009, 3.504, 23.26], [2.29, 6.998, 21.855], [8.725, 7.096, 17.895], [3.704, 1.569, 19.272], [-0.231, 0.014, 21.666], [2.9, 1.855, 16.204], [0.908, 5.248, 20.033], [3.761, 3.499, 23.253], [7.447, 1.671, 18.267], [2.188, 8.643, 17.761], [5.049, 1.753, 23.628], [5.727, 2.368, 14.102], [-0.235, 3.501, 21.677], [9.01, 7.004, 23.249], [5.152, 7.425, 16.341], [-0.49, 3.452, 19.513], [2.61, 1.747, 23.682], [0.915, 8.734, 19.934], [0.941, 3.612, 17.979], [-0.199, 8.756, 23.611], [8.943, 5.249, 19.678], [1.178, 8.752, 22.144], [-0.233, 7.0, 21.666], [2.294, 0.004, 21.857], [2.611, 8.749, 23.669], [6.867, 8.428, 16.201], [-0.335, -0.03, 19.485], [4.806, 3.535, 19.606], [0.992, 6.939, 18.011], [7.86, 5.259, 23.681], [9.013, 0.005, 23.251], [5.02, 0.011, 21.668], [1.174, 1.751, 22.156], [4.169, 7.498, 14.602], [5.049, 8.752, 23.615], [6.081, 3.387, 18.059], [6.426, 5.254, 22.153], [2.131, 1.917, 18.075], [7.541, 3.505, 21.874], [6.111, 5.199, 19.964], [2.611, 5.254, 23.679], [4.698, 7.044, 19.624], [6.428, 8.756, 22.152], [0.946, 1.829, 19.943], [0.246, 1.719, 15.05], [7.472, 8.794, 18.2], [6.172, 1.796, 20.026], [3.758, 6.999, 23.243], [1.173, 5.249, 22.156], [7.862, 8.755, 23.68], [2.185, 5.288, 18.476], [-0.2, 5.256, 23.627], [6.425, 1.755, 22.158], [3.627, 8.845, 19.411], [6.213, -0.037, 18.191], [6.156, 8.728, 20.06], [1.243, 0.047, 18.049], [3.577, 5.301, 19.945], [6.1, 7.112, 18.208], [8.909, 8.812, 19.73], [8.929, 1.665, 19.729], [7.862, 1.754, 23.687], [5.049, 5.253, 23.62], [-0.199, 1.751, 23.63], [2.29, 3.5, 21.871], [6.292, 6.552, 13.005], [3.942, 9.099, 16.763], [4.683, 5.644, 13.343], [4.829, 3.283, 16.096], [3.412, 4.152, 14.766], [2.757, 1.301, 13.4], [8.663, 3.376, 17.904], [3.664, 6.729, 11.313], [5.684, 5.389, 16.028], [5.258, -0.057, 14.624], [4.442, 1.85, 12.211], [3.537, 6.761, 17.788], [9.555, 8.257, 13.502], [8.79, -0.032, 17.781], [3.486, 3.732, 17.975], [7.824, 0.42, 14.274], [1.619, 2.827, 14.402], [3.247, 9.611, 14.629], [7.493, 5.257, 18.038], [9.745, 9.965, 15.372], [1.548, 8.99, 15.853], [7.032, 8.847, 13.257]]}, "run_times": ["melt and quench of 2 cells with the learned potential PET-MAD, 64 runs (166 atoms): 2,033 to 5,588 s each on 4 vCPUs (AMD EPYC, Intel Xeon).", "r²SCAN relaxation, 128 runs (166 atoms): 487 to 14,001 s each on 16 vCPUs (AMD EPYC, Intel Xeon).", "HSE06 single point, 4 runs (166 atoms): 531 to 1,068 s each on 16 vCPUs (AMD EPYC, Intel Xeon)."]}